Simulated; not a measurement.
{"formula": "CaTiN2", "space_group": "R-3m", "property": "effective masses", "method": {"name": "r²SCAN without spin–orbit coupling or phonons, as the bare bands' conductivity masses, averaged over each edge's carriers at 300 K", "program": "The DFT code and BoltzTraP2 26.3.1"}, "notes": ["A carrier's mass is the harmonic mean over directions.", "The distance to the next band is the least at one k-point, among the states within 0.1 eV of the edge.", "Coordinates of k are in the reciprocal axes of the conventional cell."], "caution": "Some of these results are doubtful; see the notes after them.", "values": {"electron_mass_mₑ": 0.35, "electron_density_of_states_mass_mₑ": 0.99, "effective_density_of_conduction_states_at_300_K_per_cm3": 2.5e+19, "conduction_bottom_at": "zone-boundary point k = (0, 0.5, 1)", "distance_to_the_next_conduction_band_eV": 2.47, "hole_mass_mₑ": 0.41, "hole_masses_by_direction_mₑ": {"in the ab plane": 0.32, "along c": 0.9}, "hole_density_of_states_mass_mₑ": 0.71, "effective_density_of_valence_states_at_300_K_per_cm3": 1.5e+19, "valence_top_at": "Γ", "distance_to_the_next_valence_band_eV": 0.0}, "structure": {"cell": {"a": 3.124, "c": 16.346}, "sites": [["Ca", "3a", 0, 0, 0], ["Ti", "3b", 0, 0, 0.5], ["N", "6c", 0, 0, 0.235]], "relaxed_in": "r²SCAN", "starting_structure": "a calculated one from the Alexandria database"}, "ground_state": {"method": "r²SCAN", "program": "dft", "energy_above_hull_meV_per_atom": 35, "magnetic_order": "none"}, "notes_on_the_results": {"notes": ["Two bands meet at the valence top, to within 5 meV.", "The gap of these bands, 0.26 eV, is well under HSE06's with spin–orbit coupling, 0.84, so their edges may be other states than the real ones, or have other shapes.", "The remaining notes are on the crystal's structure and ground state.", "The crystal lies 35 meV per atom above another structure of this formula, a measured one (COD 4002732) in space group Pmmn.", "In r²SCAN, a gap as narrow as this crystal's is often half the real one, or less."], "on_the_method": {"known_error": "These bands' gap is far from HSE06's, which our tests don't cover, and a light band's mass can then be off by a factor of two or more."}}, "run_times": {"this_property": ["r²SCAN single point with band energies, 5 runs (4 atoms, 500 k-points): from 5 s (bands at 234 k-points) to 8 s (bands at 132 k-points) on 4 vCPUs (Intel Xeon), summing to 30 s.", "BoltzTraP2, band interpolation and Boltzmann transport (4 atoms, 4 bands, 580 irreducible k-points): 16 s on 4 vCPUs (AMD EPYC).", "Together these used 3.1 vCPU-minutes."]}}